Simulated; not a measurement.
{"formula": "TlGaI4", "space_group": "P2_1/c", "property": "surface energy and band edges", "of": {"face": "(0 1 0)", "termination": "I (out of GaI), with I at 0.66 Å, I at 1.53 Å, Ga (out of GaI) at 1.66 Å, I at 1.96 Å, Tl at 2.68 Å, Tl at 2.82 Å, I at 3.55 Å, GaI at 3.87 Å, I at 3.97 Å, I at 4.55 Å, I at 4.84 Å, I at 5.42 Å, GaI at 5.53 Å and I at 5.85 Å beneath it as cut"}, "method": {"name": "r²SCAN+rVV10 on a slab, with HSE06 for the band edges that are marked so", "program": "dft", "known_error": "In our tests on ten faces, ionisation energies were on average 0.4 eV off in HSE06 and 0.8 in r²SCAN, and up to 1.1 and 1.7 too low (MgO), and seven faces' affinities 0.3 and 0.4 eV off on average, and up to 0.9 and 1.2; the surface energy is untested."}, "notes": ["The cut isn't flat, but goes round some atoms.", "The cut breaks 3.2 Tl–I (3.59 to 3.71 Å) bonds per nm², for the two new faces together.", "The slab is bare and stoichiometric. A learned potential (PET-OMat) chose its cut and starting positions, from which r²SCAN+rVV10 relaxed it, with its middle held. A reconstruction may have been missed.", "The remaining notes are on the crystal's structure and ground state.", "Without spin–orbit coupling, the gap in r²SCAN+rVV10 of a halide of Tl or Pb is typically about 10% too narrow.", "With spin–orbit coupling a gap in r²SCAN+rVV10 is usually too narrow, so it needn't be nearer the real one than the gap without."], "caution": "The crystal's structure or ground state is in some doubt; see the notes after the results.", "structure": {"cell": {"a": 7.943, "b": 7.779, "c": 15.937, "beta": 96.55}, "sites": [["Tl", "4e", 0.2416, 0.009, 0.1402], ["Ga", "4e", 0.2575, 0.14, 0.8608], ["I", "4e", 0.0786, 0.2311, 0.4696], ["I", "4e", 0.073, 0.1023, 0.7189], ["I", "4e", 0.3621, 0.657, 0.4131], ["I", "4e", 0.4953, 0.1462, 0.3389]], "relaxed_in": "r²SCAN+rVV10", "starting_structure": "a calculated one from the Materials Project", "slab": {"atoms": 72, "thickness_A": 23.3, "surface_cell": {"a": 7.94, "b": 15.94, "gamma": 96.6}}}, "values": {"surface_energy_J_per_m2": 0.13, "ionisation_energy_eV": 6.53, "electron_affinity_eV": 3.72, "ionisation_energy_hse06_eV": 6.87, "electron_affinity_hse06_eV": 3.45, "gap_at_face_eV": 2.82, "tensile_surface_stress_averaged_over_directions_N_per_m": 0.0, "outer_atoms_move_out_from_slab_middle_A": {"I": -0.08}}, "ground_state": {"method": "r²SCAN+rVV10", "program": "dft", "energy_above_hull_meV_per_atom": 0, "magnetic_order": "none"}, "notes_on_the_results": {"notes": ["The values leave out spin–orbit coupling, which takes the crystal's gap from 2.82 to 2.61 eV, and can move both band edges.", "The remaining notes are on the crystal's structure and ground state.", "Learned potentials relaxed some other structures of this formula and put them higher, and DFT didn't calculate them, so one may still be lower.", "The ground state's band edges weren't searched for again with spin–orbit coupling, so its gap with that may be too wide."]}, "run_times": {"this_property": ["The learned potential PET-OMat, first guess at the structure, which DFT may not use (24 atoms): 10 s on 4 vCPUs (AMD EPYC).", "The learned potential PET-OMat, screening and relaxations of candidate slabs, 3 runs (at most 128 atoms): from 61 s (1 face) to 11 min (14 faces) on 16 vCPUs, summing to 14 min.", "r²SCAN+rVV10 relaxation in a fixed cell, 2 runs (24 atoms, 9 k-points, cell with vacuum, 6 steps): 1.9 to 6.6 min each on 4 vCPUs.", "r²SCAN+rVV10 relaxation in a fixed cell, 6 runs (cell with vacuum): from 86 s (48 atoms, 9 k-points, 4 steps) to 5.0 min (72 atoms, 6 k-points, 6 steps) on 16 vCPUs (Intel Xeon), summing to 17 min.", "r²SCAN+rVV10 single point, 5 runs (24 atoms): from 21 s to 87 s (both of those: 9 k-points, cell with vacuum) on 4 vCPUs, summing to 3.8 min.", "r²SCAN+rVV10 single point, 9 runs: from 8 s (24 atoms, 18 k-points) to 3.2 min (72 atoms, 6 k-points, cell with vacuum) on 16 vCPUs, summing to 10 min.", "r²SCAN+rVV10 single point with band energies, 5 runs: from 9 s (24 atoms, 12 k-points, bands at 1 k-point) to 15 min (72 atoms, 6 k-points, bands at 17 k-points, cell with vacuum) on 16 vCPUs (Intel Xeon), summing to 24 min.", "r²SCAN+rVV10 single point with band energies (24 atoms, 8 k-points, bands at 1 k-point): 17 s on 4 vCPUs (AMD EPYC).", "HSE06 single point with band energies (24 atoms, 8 k-points, bands at 3 k-points): 46 s on 32 vCPUs (Intel Xeon).", "HSE06 single point, 3 runs (cell with vacuum): from 75 s (24 atoms, 4 k-points) to 4.3 min (48 atoms, 2 k-points) on 16 vCPUs (Intel Xeon), summing to 7.8 min.", "Together these used 21 vCPU-hours.", "These runs were for 4 cuts of its faces together."]}}